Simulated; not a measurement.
{"formula": "Zn4Si2O7(OH)2·H2O", "space_group": "Imm2", "property": "electric field gradients and quadrupole couplings", "method": {"name": "r²SCAN", "program": "dft", "known_error": "In our tests on 74 crystals, 83 quadrupole couplings of various elements lay typically 10% from the measured ones, and within 25% four times in five, though small ones can be far off."}, "notes": ["The gradients are for atoms at rest. Vzz is the tensor's principal value of largest size. A coupling is the size of eQVzz/h, for the isotope's tabulated quadrupole moment Q (Stone, IAEA, INDC(NDS)-0833, 2021). A site's number counts its element's sites in the structure's order.", "Our tests had no ²H. Where water or a CH₃, NH₃ or NH₄ group turns, a measured coupling is an average, and can be far smaller.", "The remaining notes are on the crystal's structure and ground state.", "The gap in r²SCAN is typically 20 to 30% too narrow, by our tests."], "caution": "Some of these results are doubtful; see the notes after them.", "values": {"sites": {"Zn": {"Vzz_1e21_V_per_m2": -2.27, "asymmetry": 0.47, "Vzz_axis": "towards a neighbouring O", "isotope": "67Zn", "quadrupole_coupling_size_MHz": 6.7, "highest_NQR_line_MHz": 1.93}, "H1": {"Vzz_1e21_V_per_m2": 4.12, "asymmetry": 0.05, "isotope": "2H", "quadrupole_coupling_size_MHz": 0.285, "highest_NQR_line_MHz": 0.217}, "H2": {"Vzz_1e21_V_per_m2": 4.01, "asymmetry": 0.12, "isotope": "2H", "quadrupole_coupling_size_MHz": 0.277, "highest_NQR_line_MHz": 0.217}, "Si": {"Vzz_1e21_V_per_m2": 1.37, "asymmetry": 0.01}, "O1": {"Vzz_1e21_V_per_m2": 8.65, "asymmetry": 0.33, "isotope": "17O", "quadrupole_coupling_size_MHz": 5.35, "highest_NQR_line_MHz": 1.57}, "O2": {"Vzz_1e21_V_per_m2": -16.0, "asymmetry": 0.67, "isotope": "17O", "quadrupole_coupling_size_MHz": 9.87, "highest_NQR_line_MHz": 2.76}, "O3": {"Vzz_1e21_V_per_m2": 10.7, "asymmetry": 0.93, "isotope": "17O", "quadrupole_coupling_size_MHz": 6.59, "highest_NQR_line_MHz": 1.77}, "O4": {"Vzz_1e21_V_per_m2": -6.94, "asymmetry": 0.26, "isotope": "17O", "quadrupole_coupling_size_MHz": 4.3, "highest_NQR_line_MHz": 1.27}, "O5": {"Vzz_1e21_V_per_m2": -6.98, "asymmetry": 0.41, "isotope": "17O", "quadrupole_coupling_size_MHz": 4.32, "highest_NQR_line_MHz": 1.26}}}, "structure": {"cell": {"a": 8.423, "b": 10.719, "c": 5.089}, "sites": [["Zn", "8e", 0.2029, 0.1623, 0], ["H", "4c", 0.3778, 0, 0.1736], ["H", "4c", 0.411, 0, 0.6481], ["Si", "4d", 0, 0.1465, 0.507], ["O", "2a", 0, 0, 0.5937], ["O", "2b", 0, 0.5, 0.027], ["O", "4c", 0.3041, 0, 0.0277], ["O", "4d", 0, 0.165, 0.1911], ["O", "8e", 0.16, 0.2061, 0.6343]], "relaxed_in": "r²SCAN", "starting_structure": "a calculated one from the Materials Project"}, "ground_state": {"method": "r²SCAN", "program": "dft", "energy_above_hull_meV_per_atom": 14, "magnetic_order": "none"}, "notes_on_the_results": {"notes": ["Where the asymmetry is near 1, Vzz's sign and axis say little.", "The remaining notes are on the crystal's structure and ground state.", "The crystal's relaxation began in space group Pnn2 with 40 atoms in the primitive cell, and ended within 0.03 Å of the higher symmetry of space group Imm2."]}, "run_times": {"this_property": ["r²SCAN single point with electric field gradients (20 atoms, 192 k-points): 24 s on 4 vCPUs (AMD EPYC)."]}}